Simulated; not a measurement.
{"formula": "CeSe2I2", "space_group": "C2/m", "property": "band gap", "method": {"name": "HSE06, without phonons or spin–orbit coupling, but for the values that name the coupling", "program": "dft", "known_error": "In our three tests on gaps that end in an empty f level, HSE06 without spin–orbit coupling lay 0 to 1.1 eV above the measured optical gap."}, "notes": ["HSE06's band edges were sought on its k-mesh, at points where the ground state's bands lie at or near their edges, and where its own levels pointed to a narrower gap. So a place that symmetry doesn't fix is usually taken from those bands, and is only rough.", "The change that spin–orbit coupling makes to the gap is from HSE06 made self-consistent with it.", "Coordinates of k are in the reciprocal axes of the conventional cell.", "The remaining notes are on the crystal's structure and ground state.", "r²SCAN leaves the 4f electron of trivalent Ce at the Fermi level, which can make an insulator a metal. A partly filled 4f shell has several states in r²SCAN, and a calculation can end in one that is up to 0.1 eV per atom above the lowest."], "caution": "The crystal's structure or ground state is in some doubt; see the notes after the results.", "values": {"band_gap_eV": 1.53, "gap_type": "indirect, but nearly direct", "valence_top_at": "zone-boundary point k = (0.5, 0.5, −0.5)", "conduction_bottom_at": "near k = (0.6, 0, −0.4)", "least_direct_gap_eV": 1.55, "least_direct_gap_at": "zone-boundary point k = (0.5, 0.5, −0.5)", "band_gap_with_spin_orbit_eV": 1.39, "least_direct_gap_with_spin_orbit_eV": 1.42}, "structure": {"cell": {"a": 7.579, "b": 13.491, "c": 7.623, "beta": 111.33}, "sites": [["Ce", "4g", 0, 0.1437, 0], ["Se", "4i", 0.1276, 0, 0.3101], ["Se", "4i", 0.3102, 0, 0.1234], ["I", "8j", 0.2617, 0.3059, 0.2547]], "relaxed_in": "r²SCAN+rVV10", "starting_structure": "a calculated one from the Alexandria database"}, "ground_state": {"method": "r²SCAN+rVV10", "program": "dft", "energy_above_hull_meV_per_atom": 39, "band_gap_eV": 0.73, "band_gap_with_spin_orbit_eV": 0.63, "magnetic_order": "none"}, "notes_on_the_results": {"notes": ["At their nearest, the two edges' k-points lie 0.28 Å⁻¹ apart.", "The remaining notes are on the crystal's structure and ground state.", "The crystal's relaxation moved far from the starting structure.", "Its Ce comes out tetravalent, with no moment, which is doubtful in a compound without N, O, F or Cl: in our tests Ce was trivalent in all 30 such compounds that had a gap and a measured structure, though most of their formulas ask for that. So the real crystal, if it exists, may have moments on Ce, and then a narrower gap or none, whatever the method's usual error."]}, "run_times": {"this_property": ["HSE06 single point with band energies, 2 runs (10 atoms): 92 s (18 k-points, bands at 3 k-points) and 4.5 min (40 k-points, bands at 2 k-points) on 16 vCPUs (Intel Xeon).", "HSE06+SOC single point with band energies (10 atoms, 18 k-points, bands at 3 k-points): 21 min on 32 vCPUs (Intel Xeon).", "Together these used 13 vCPU-hours."]}}